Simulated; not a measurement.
{"formula": "Hf2InC", "space_group": "P6_3/mmc", "property": "Seebeck coefficient against doping and temperature", "of": {"carriers": "holes"}, "method": {"name": "Boltzmann equation at a constant relaxation time, on r²SCAN's bands with spin–orbit coupling", "program": "The DFT code and BoltzTraP2 26.3.1", "known_error": "In our tests on six undoped semimetals at 300 K, it had the wrong sign in four, and missed the measured coefficients by 9 to 177 μV/K. In later tests with the DFT code on ScAs and WSi₂, whose bands overlap by over 1 eV, it had the right signs, and missed their small coefficients by up to 7 μV/K. Our only test on a doped crystal whose bands overlap by over 0.1 eV in r²SCAN was Cu₃SbSe₄, which is really a semiconductor, and there it missed measured coefficients by up to 340 μV/K. Our checks add no k-points between the lines that a note describes, so a value can occasionally be off by several times what they show, above all where many bands cross near an edge, as in a supercell."}, "notes": ["Each mass is that of one parabolic band with as many holes and the same conductivity or Seebeck coefficient. Those are of the holes alone, and count the undoped crystal's own among them.", "The values without an axis are for grains of all orientations side by side.", "While one sign of carrier conducts, the coefficient depends on how the relaxation time changes with energy, and not on its length. The second set of values has scattering in proportion to the density of states, which in doped crystals missed measurements by more, nearly always falling short, and sometimes had the wrong sign. Among undoped semimetals it had the measured sign in CoSi, NbP, NbAs, TaAs and ScAs, but on r²SCAN's bands not in Fe₂VAl.", "Doping only moves the Fermi level in the static crystal's bands, which is crude at 10²¹ per cm³. Phonon drag and polarons are left out, and whether the crystal can be so doped or so heated isn't calculated."], "caution": "Some of these results are doubtful; see the notes after them.", "values": {"net_doping_per_cm3": [1e+18, 1e+19, 1e+20, 1e+21], "seebeck_coefficient_microvolt_per_K": {"300 K": [1, 1, 1, 2], "600 K": [4, 4, 4, 5], "900 K": [7, 7, 7, 9]}, "seebeck_coefficient_with_scattering_by_density_of_states_microvolt_per_K": {"300 K": [-3, -3, -3, 0], "600 K": [-4, -4, -4, -4], "900 K": [-4, -4, -4, -6]}, "seebeck_coefficient_by_axis_microvolt_per_K": {"a": {"300 K": [3, 3, 3, 3], "600 K": [6, 6, 6, 7], "900 K": [11, 11, 11, 11]}, "c": {"300 K": [-22, -22, -22, -19], "600 K": [-32, -32, -32, -26], "900 K": [-36, -36, -36, -28]}}, "conductivity_over_relaxation_time_1e18_per_ohm_m_s": {"300 K": [350, 350, 350, 350], "600 K": [350, 350, 350, 350], "900 K": [350, 350, 350, 360]}, "conductivity_over_relaxation_time_by_axis_1e18_per_ohm_m_s": {"a": {"300 K": [480, 480, 480, 500], "600 K": [480, 480, 480, 500], "900 K": [480, 480, 480, 500]}, "c": {"300 K": [73, 73, 71, 57], "600 K": [73, 73, 72, 62], "900 K": [76, 76, 75, 67]}}, "undoped_seebeck_coefficient_microvolt_per_K": {"300 K": 1, "600 K": 4, "900 K": 7}, "undoped_seebeck_coefficient_with_scattering_by_density_of_states_microvolt_per_K": {"300 K": -3, "600 K": -4, "900 K": -4}, "undoped_seebeck_coefficient_by_axis_microvolt_per_K": {"a": {"300 K": 3, "600 K": 6, "900 K": 11}, "c": {"300 K": -22, "600 K": -32, "900 K": -36}}, "undoped_conductivity_over_relaxation_time_1e18_per_ohm_m_s": {"300 K": 350, "600 K": 350, "900 K": 350}, "undoped_conductivity_over_relaxation_time_by_axis_1e18_per_ohm_m_s": {"a": {"300 K": 480, "600 K": 480, "900 K": 480}, "c": {"300 K": 73, "600 K": 73, "900 K": 76}}, "undoped_carriers_of_each_sign_per_cm3": {"300 K": 8.7e+21, "600 K": 8.7e+21, "900 K": 8.7e+21}, "fermi_level_below_the_valence_band_top_eV": {"300 K": [1.28, 1.28, 1.29, 1.35], "600 K": [1.28, 1.28, 1.29, 1.35], "900 K": [1.28, 1.28, 1.28, 1.35]}, "conductivity_mass_in_electron_masses": {"300 K": [1.2, 1.2, 1.2, 1.2], "600 K": [1.2, 1.2, 1.2, 1.2], "900 K": [1.2, 1.2, 1.2, 1.3]}, "seebeck_mass_in_electron_masses": {"300 K": [0.77, 0.77, 0.77, 0.64], "600 K": [0.75, 0.75, 0.74, 0.73], "900 K": [0.78, 0.78, 0.78, 0.78]}, "highest_power_factor_over_relaxation_time_1e10_W_per_m_K2_s": {"300 K": 0.081, "600 K": 0.9, "900 K": 2.9}, "doping_at_that_power_factor_per_cm3": {"300 K": 1e+21, "600 K": 1e+21, "900 K": 1e+21}, "seebeck_coefficient_at_that_power_factor_microvolt_per_K": {"300 K": 2, "600 K": 5, "900 K": 9}, "overlap_of_these_bands_eV": 2.53}, "structure": {"cell": {"a": 3.314, "c": 14.784}, "sites": [["Hf", "4f", "1/3", "2/3", 0.5824], ["In", "2c", "1/3", "2/3", 0.25], ["C", "2a", 0, 0, 0]], "relaxed_in": "r²SCAN", "starting_structure": "a calculated one from the Materials Project"}, "ground_state": {"method": "r²SCAN", "program": "dft", "energy_above_hull_meV_per_atom": 0, "magnetic_order": "none"}, "notes_on_the_results": {"notes": ["The undoped crystal's own electrons and holes change the coefficient by 10 μV/K or more up to 10²¹ per cm³ at 300 K, up to 10²¹ at 600 K and up to 10²¹ at 900 K, and the second set's often at heavier doping and lower temperature too. Those values hang on the overlap, and on giving electrons and holes the same relaxation time. r²SCAN can close a real gap.", "The bands have an overlap of 2.53 eV, against an overlap of 2.63 eV without spin–orbit coupling. A narrow gap or an overlap can change much with the method, and these results with it.", "The sums count the calculated bands' states within 1.2 eV of the band edges, with BoltzTraP2's limit on the Fermi function's argument (fd._FD_XMAX) set to 60. For the second set, our script finds the mean squared velocity at each energy in bins of 0.005 meV, on up to eight randomly shifted k-meshes.", "BoltzTraP2 interpolated the bands from 2,436 k-points that symmetry leaves distinct, and misses further points in and around the overlap by about 3 meV. The crystal's lattice planes lie up to 14.8 Å apart, so each k-point near a band edge was put on a line of 12 across the zone, at right angles to those planes. As a check, the sums were repeated with lines of half as many, and with a Fourier series that is smoother from one line to the next, and on a coarser mesh of the interpolated bands, each time with other random shifts. That changes the given tables of Seebeck coefficients and conductivities by 2% or less, with a coefficient's size taken as at least 86 μV/K and at most 500.", "If the real crystal has a gap, even HSE06 may leave it too narrow or closed, since the structure was relaxed without one, which can move the bonds that set it.", "The undoped values hang on the overlap, and the coefficient above all on the assumption that electrons and holes have the same relaxation time. At 300, 600 and 900 K the two sets disagree even in its sign, so the bands alone don't settle it.", "The highest power factor is sought among the dopings of 10¹⁷ to 10²¹ per cm³ that give the coefficient the carriers' own sign, and leave the Fermi level within 0.5 eV of the overlap. At 300, 600 and 900 K it is still rising at one of those limits. At 300, 600 and 900 K its coefficient is under 100 μV/K in size, so the carriers' own conduction of heat would leave a poor thermoelectric."]}, "run_times": {"this_property": ["r²SCAN+SOC single point with band energies, 4 runs (8 atoms, 441 k-points): from 18 s (bands at 32 k-points) to 44 s (bands at 252 k-points) on 16 vCPUs (AMD EPYC), summing to 2.2 min.", "r²SCAN+SOC single point with band energies, 7 runs (8 atoms, 441 k-points, bands at 248 k-points): 3.0 to 5.8 min each on 4 vCPUs (Intel Xeon), summing to 30 min.", "BoltzTraP2, band interpolation and Boltzmann transport, 3 runs (8 atoms, 10 bands): from 2.4 min to 4.0 min (both of those: 2,436 irreducible k-points) on 4 vCPUs (AMD EPYC), summing to 9.3 min.", "BoltzTraP2, band interpolation and Boltzmann transport (8 atoms, 10 bands, 2,436 irreducible k-points): 4.0 min on 16 vCPUs (AMD EPYC).", "Together these used 4.3 vCPU-hours."]}}